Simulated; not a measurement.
{"formula": "Sr2V2O7", "space_group": "C2/m", "property": "Seebeck coefficient against doping and temperature", "of": {"carriers": "electrons"}, "method": {"name": "Boltzmann equation at a constant relaxation time, on HSE06's bands with spin–orbit coupling, as our own script fitted them to its levels and r²SCAN's", "program": "The DFT code and BoltzTraP2 26.3.1", "known_error": "In our only tests with gaps over 1 eV in r²SCAN, on three oxides and TiCoSb, whose gaps reach 2.2 eV, it fell short of all 14 measured coefficients, typically by a third."}, "notes": ["BoltzTraP2 interpolated the bands from 110 k-points that symmetry leaves distinct, and misses further points near the edges by about 2 meV.", "Each mass is that of one parabolic band with as many electrons and the same conductivity or Seebeck coefficient.", "The values without an axis are for grains of all orientations side by side. In so low a symmetry the axes are the conductivity's principal ones, which are found anew at each doping and temperature.", "While one sign of carrier conducts, the coefficient depends on how the relaxation time changes with energy, and not on its length. The second set of values has scattering in proportion to the density of states, which in doped crystals missed measurements by more, nearly always falling short, and sometimes had the wrong sign.", "Doping only moves the Fermi level in the static crystal's bands, which is crude at 10²¹ per cm³. Phonon drag and polarons are left out, and whether the crystal can be so doped or so heated isn't calculated.", "The remaining notes are on the crystal's structure and ground state.", "In our tests on thirteen oxides of pentavalent V, the gap in r²SCAN was from 13% narrower than the measured one to 30% wider, and more often wider."], "caution": "Some of these results are doubtful; see the notes after them.", "structure": {"cell": {"a": 7.604, "b": 9.711, "c": 4.994, "beta": 101.29}, "sites": [["Sr", "4g", 0, 0.3012, 0], ["V", "4i", 0.2186, 0, 0.4168], ["O", "2c", 0, 0, 0.5], ["O", "4i", 0.3717, 0, 0.7096], ["O", "8j", 0.2408, 0.143, 0.2331]], "relaxed_in": "r²SCAN", "starting_structure": "a calculated one from the Alexandria database"}, "values": {"net_doping_per_cm3": [1e+18, 1e+19, 1e+20, 1e+21], "seebeck_coefficient_microvolt_per_K": {"300 K": [-701, -503, -307, -134], "600 K": [-791, -593, -395, -202], "900 K": [-825, -627, -429, -231]}, "seebeck_coefficient_with_scattering_by_density_of_states_microvolt_per_K": {"300 K": [-643, -445, -247, -57], "600 K": [-732, -533, -335, -143], "900 K": [-784, -586, -387, -192]}, "seebeck_coefficient_by_axis_microvolt_per_K": {"best conducting": {"300 K": [-699, -501, -305, -129], "600 K": [-791, -592, -394, -202], "900 K": [-827, -629, -431, -233]}, "second": {"300 K": [-689, -491, -294, -121], "600 K": [-777, -578, -380, -187], "900 K": [-810, -612, -414, -215]}, "third": {"300 K": [-839, -641, -442, -230], "600 K": [-854, -655, -456, -252], "900 K": [-860, -662, -463, -261]}}, "conductivity_over_relaxation_time_1e18_per_ohm_m_s": {"300 K": [0.009, 0.09, 0.88, 7.0], "600 K": [0.005, 0.05, 0.49, 4.4], "900 K": [0.0034, 0.034, 0.33, 3.1]}, "conductivity_over_relaxation_time_by_axis_1e18_per_ohm_m_s": {"best conducting": {"300 K": [0.015, 0.15, 1.4, 12], "600 K": [0.0081, 0.081, 0.8, 7.1], "900 K": [0.0055, 0.054, 0.54, 5.0]}, "second": {"300 K": [0.011, 0.11, 1.1, 7.9], "600 K": [0.0055, 0.055, 0.54, 4.6], "900 K": [0.0034, 0.034, 0.34, 3.1]}, "third": {"300 K": [0.0011, 0.011, 0.12, 1.6], "600 K": [0.0014, 0.014, 0.14, 1.4], "900 K": [0.0012, 0.012, 0.12, 1.1]}}, "fermi_level_above_the_conduction_band_bottom_eV": {"300 K": [-0.16, -0.1, -0.04, 0.04], "600 K": [-0.38, -0.26, -0.14, -0.01], "900 K": [-0.62, -0.44, -0.26, -0.08]}, "conductivity_mass_in_electron_masses": {"300 K": [3.1, 3.1, 3.2, 4.0], "600 K": [5.6, 5.6, 5.7, 6.4], "900 K": [8.4, 8.4, 8.5, 9.2]}, "seebeck_mass_in_electron_masses": {"300 K": [5.0, 5.0, 5.0, 5.2], "600 K": [5.0, 5.0, 5.0, 4.9], "900 K": [4.4, 4.4, 4.3, 4.2]}, "highest_power_factor_over_relaxation_time_1e10_W_per_m_K2_s": {"300 K": 13, "600 K": 18, "900 K": 16}, "doping_at_that_power_factor_per_cm3": {"300 K": 7e+20, "600 K": 1e+21, "900 K": 1e+21}, "seebeck_coefficient_at_that_power_factor_microvolt_per_K": {"300 K": -161, "600 K": -202, "900 K": -231}, "gap_of_these_bands_eV": 4.9}, "ground_state": {"method": "r²SCAN", "program": "dft", "energy_above_hull_meV_per_atom": 26, "magnetic_order": "none"}, "notes_on_the_results": {"notes": ["The bands are r²SCAN's, corrected by a fit to HSE06's own levels at 52 k-points. Near the edges the fit misses a point that is left out of it by about 6 meV, on average.", "The bands have a gap of 4.90 eV, against a gap of 3.71 eV in r²SCAN with spin–orbit coupling.", "Within 0.3 eV of their bottom, the conduction bands have minima at the zone-boundary point k = (0.5, 0.5, 0) (one valley), at the zone-boundary point k = (0, 1, 0.5) (one valley, 0.05 eV higher) and at a point near k = (0.37, 0, −0.07) (2 valleys, 0.07 eV higher). Here k is in the reciprocal axes of the conventional cell. Valleys with a barrier of under 15 meV between them count as one.", "The highest power factor is sought among the dopings of 10¹⁷ to 10²¹ per cm³ that give the coefficient the carriers' own sign, and leave the Fermi level within 0.5 eV of the gap. At 600 and 900 K it is still rising at one of those limits.", "The remaining notes are on the crystal's structure and ground state.", "The crystal lies 26 meV per atom above another structure of this formula, in space group P4_1."]}, "run_times": {"this_property": ["r²SCAN+SOC single point with band energies, 4 runs (11 atoms, 48 k-points): from 7 s (bands at 11 k-points) to 18 s (bands at 74 k-points) on 16 vCPUs (AMD EPYC), summing to 49 s.", "Gaussian-process model of a hybrid's correction to the bands, 3 runs: 1 to 2 s each on 4 vCPUs (AMD EPYC), summing to 5 s.", "HSE06+SOC single point with band energies, 2 runs (11 atoms, 24 k-points, light settings): 68 s (bands at 18 k-points) and 77 s (bands at 23 k-points) on 16 vCPUs (AMD EPYC).", "BoltzTraP2, band interpolation and Boltzmann transport (11 atoms, 12 bands, 110 irreducible k-points): 6 s on 4 vCPUs (AMD EPYC).", "BoltzTraP2, band interpolation and search for valleys (11 atoms, 12 bands, 110 irreducible k-points): 2 s on 4 vCPUs (AMD EPYC).", "Together these used 53 vCPU-minutes."]}}